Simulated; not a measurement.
{"material": "amorphous BTaO₄ on GaN", "family": "amorphous insulators on GaN and silicon carbide", "design": {"channel": "GaN", "host": "Ta", "guest": "B", "share": 0.5, "nitrogen": 0}, "what": "one cell of amorphous BTaO₄", "formula": "Ta18B18O72", "method": "Quenched from the melt with the learned potential PET-MAD, which also gave the vibrations, and relaxed with its cell in r²SCAN (our DFT code). The gap with vibrations is from one snapshot, so its difference from the gap at rest is noisy. A gap is at Γ. It passes over one filled level for every 20 anions, and up to as many empty ones that are spread over fewer than ten atoms. The optical permittivity is from r²SCAN in VASP.", "check_against_measurements": {"summary": "Barriers for holes were compared with 18 photoemission values from three groups, mostly of simple oxides on GaN. A change of insulator within one group's values was 0.63 eV off, against 1.03 eV for predicting no change, but among the metal oxides alone it was hardly better than predicting no change. Barriers for electrons failed the same check (1.6 eV off, no better than no change), and oxynitrides, the interface's own dipole and the other properties are unchecked.", "properties": {"barrier for holes": {"bar": "missed, with an error in a change of 0.63 eV, where 0.5 was allowed and predicting no change gives 1.03", "least_change_taken_as_resolved": "0.65 eV"}}, "failed": {"barrier for electrons": "an error in a change of 1.63 eV, against a bar of 0.50 and 1.60 for predicting no change"}}, "known_limit": "Against 12 measured cases on GaN and SiC, ten of this method's conduction edges were within about 0.8 eV, as often high as low. MgO's was about 3 eV too low, and that of an oxide of Al and Ti 1.5 eV too high. So a change in the barrier for electrons between insulators was no better than predicting none.", "caveats": ["By our own rule, a cell is partly crystallised if its cations' strongest Bragg peak is over half a perfect crystal's. Glassy ones have 0.15 to 0.4 of it, and some lie between.", "The hybrid's gaps of these glasses can miss those of real films by about 2 eV either way. Silica's is 9.9 eV against a measured 8.9 (Afanas'ev and Stesmans, 2000), and MgO's barriers on GaN are 2.3 eV for holes and 0.1 for electrons, against a measured 1.2 and 2.8 (Supardan and colleagues, 2019)."], "quench_ps": 14.4, "partly_crystallised": false, "density_g_cm3": 4.95, "optical_permittivity_zz": 3.087, "gap_ev": {"r2scan": 3.979, "hse06": 5.045, "dielectric_dependent_pbe0": 6.524, "dielectric_dependent_pbe0_with_vibrations": 6.544}, "cations": {"B": {"anions_around": 3.0, "median_bond_angstrom": 1.368}, "Ta": {"anions_around": 5.556, "median_bond_angstrom": 1.936}}, "largest_force_left_ev_angstrom": 0.04, "structure_from_learned_potential": {"lattice_angstrom": [[11.581, 0.0, 0.0], [0.0, 11.581, 0.0], [0.0, 0.0, 11.581]], "sites_fractional": [["O", 0.0976, 0.0784, 0.4943], ["O", 0.6848, 0.0241, 0.2467], ["O", 0.2835, 0.191, 0.4516], ["O", 0.4579, 0.7034, 0.9957], ["O", 0.984, 0.405, 0.7779], ["O", 0.5369, 0.4782, 0.1235], ["Ta", 0.4621, 0.861, 0.9907], ["Ta", 0.8821, 0.2783, 0.2241], ["Ta", 0.6943, 0.7226, 0.3744], ["O", 0.2117, 0.5908, 0.1142], ["Ta", 0.9469, 0.8413, 0.1505], ["O", 0.4929, 0.4004, 0.353], ["O", 0.576, 0.0953, 0.644], ["Ta", 0.8134, 0.0116, 0.3355], ["Ta", 0.0512, 0.4786, 0.4197], ["O", 0.3919, 0.4277, 0.5322], ["B", 0.1882, 0.5952, 0.9849], ["O", 0.493, 0.8726, 0.6214], ["O", 0.5561, 0.9568, 0.4231], ["O", 0.339, 0.7053, 0.2918], ["B", 0.369, 0.3295, 0.5935], ["B", 0.2463, 0.6562, 0.6554], ["B", 0.9843, 0.861, 0.6176], ["O", 0.9886, 0.6174, 0.4898], ["O", 0.7085, 0.587, 0.1585], ["O", 0.0363, 0.2501, 0.1758], ["B", 0.0929, 0.2695, 0.0726], ["O", 0.2439, 0.9457, 0.5555], ["O", 0.4651, 0.3732, 0.9154], ["O", 0.7774, 0.5884, 0.3666], ["B", 0.9492, 0.6478, 0.5964], ["O", 0.2581, 0.3099, 0.6301], ["O", 0.9116, 0.4104, 0.3325], ["O", 0.3568, 0.0599, 0.3135], ["Ta", 0.0006, 0.0801, 0.7884], ["O", 0.812, 0.1905, 0.1008], ["B", 0.3068, 0.1638, 0.3413], ["O", 0.6411, 0.133, 0.8381], ["O", 0.6232, 0.8988, 0.977], ["B", 0.134, 0.9706, 0.523], ["O", 0.0797, 0.533, 0.9661], ["O", 0.2857, 0.5453, 0.9288], ["O", 0.9062, 0.6819, 0.1442], ["Ta", 0.8634, 0.5462, 0.2205], ["Ta", 0.6351, 0.9235, 0.5708], ["B", 0.6424, 0.0667, 0.7432], ["B", 0.7227, 0.8379, 0.9929], ["O", 0.0289, 0.8836, 0.0228], ["O", 0.0291, 0.2967, 0.9788], ["O", 0.2067, 0.8802, 0.7792], ["Ta", 0.183, 0.6524, 0.2548], ["O", 0.776, 0.9887, 0.4899], ["B", 0.9795, 0.4591, 0.6742], ["Ta", 0.1444, 0.2339, 0.5394], ["O", 0.7962, 0.3427, 0.9064], ["O", 0.8047, 0.8745, 0.068], ["O", 0.6861, 0.7703, 0.5276], ["O", 0.4267, 0.8968, 0.8384], ["O", 0.1104, 0.0409, 0.893], ["O", 0.1756, 0.7166, 0.9523], ["O", 0.0235, 0.4051, 0.5781], ["O", 0.594, 0.2617, 0.0366], ["Ta", 0.4458, 0.5445, 0.9145], ["B", 0.4875, 0.3067, 0.005], ["O", 0.1685, 0.5839, 0.6615], ["O", 0.1972, 0.5435, 0.3868], ["O", 0.7156, 0.349, 0.2415], ["O", 0.2846, 0.2421, 0.254], ["O", 0.3772, 0.0737, 0.6853], ["O", 0.9485, 0.9716, 0.2505], ["O", 0.5432, 0.725, 0.3113], ["B", 0.2983, 0.2636, 0.1403], ["Ta", 0.955, 0.4414, 0.9324], ["O", 0.8887, 0.4275, 0.1105], ["O", 0.6393, 0.5588, 0.9687], ["O", 0.1045, 0.3197, 0.4087], ["O", 0.5372, 0.1817, 0.2658], ["O", 0.4583, 0.2566, 0.6201], ["O", 0.929, 0.7591, 0.6329], ["O", 0.7365, 0.7379, 0.9304], ["Ta", 0.1721, 0.875, 0.9379], ["O", 0.921, 0.5622, 0.672], ["O", 0.9699, 0.9466, 0.7018], ["B", 0.4396, 0.6708, 0.34], ["O", 0.8416, 0.5645, 0.92], ["Ta", 0.7457, 0.2055, 0.9507], ["O", 0.3221, 0.7366, 0.6452], ["O", 0.8602, 0.17, 0.3422], ["O", 0.0538, 0.8808, 0.5254], ["O", 0.2115, 0.267, 0.0627], ["O", 0.8673, 0.119, 0.8723], ["Ta", 0.5602, 0.3349, 0.2218], ["B", 0.4419, 0.4698, 0.4368], ["Ta", 0.3416, 0.9048, 0.6844], ["B", 0.4619, 0.1442, 0.6518], ["O", 0.0285, 0.566, 0.2688], ["B", 0.744, 0.6225, 0.9373], ["O", 0.2993, 0.9125, 0.0251], ["O", 0.0573, 0.1873, 0.6845], ["O", 0.7018, 0.9674, 0.7198], ["O", 0.4704, 0.5761, 0.7717], ["O", 0.483, 0.9274, 0.1521], ["O", 0.4463, 0.5863, 0.422], ["B", 0.6296, 0.5413, 0.0876], ["O", 0.7923, 0.8277, 0.3091], ["Ta", 0.5128, 0.0188, 0.2787], ["O", 0.0937, 0.7839, 0.2306], ["O", 0.411, 0.2912, 0.1031]]}, "structure_after_r2scan": {"lattice_angstrom": [[11.552, -0.122, -0.13], [-0.122, 11.604, -0.293], [-0.13, -0.293, 11.531]], "sites_fractional": [["O", 0.0918, 0.0733, 0.4943], ["O", 0.6848, 0.0256, 0.2454], ["O", 0.2783, 0.1852, 0.4496], ["O", 0.465, 0.7083, 0.987], ["O", 0.971, 0.3926, 0.7747], ["O", 0.5357, 0.4861, 0.1338], ["Ta", 0.4718, 0.8646, 0.9795], ["Ta", 0.8776, 0.2777, 0.2234], ["Ta", 0.6989, 0.7153, 0.3508], ["O", 0.2043, 0.6141, 0.111], ["Ta", 0.9541, 0.8409, 0.1615], ["O", 0.4952, 0.4072, 0.3568], ["O", 0.5751, 0.0963, 0.6376], ["Ta", 0.8132, 0.0147, 0.3371], ["Ta", 0.0626, 0.4707, 0.4207], ["O", 0.3946, 0.4269, 0.5353], ["B", 0.1845, 0.6017, 0.9807], ["O", 0.4857, 0.8709, 0.6036], ["O", 0.5498, 0.9656, 0.4171], ["O", 0.3345, 0.7119, 0.3111], ["B", 0.372, 0.3299, 0.5937], ["B", 0.2541, 0.6461, 0.6582], ["B", 0.9843, 0.8566, 0.6198], ["O", 0.0094, 0.6095, 0.4995], ["O", 0.7026, 0.6073, 0.1808], ["O", 0.0298, 0.2508, 0.171], ["B", 0.0874, 0.2689, 0.0698], ["O", 0.2382, 0.9397, 0.5476], ["O", 0.458, 0.3738, 0.9189], ["O", 0.7989, 0.5956, 0.3734], ["B", 0.9638, 0.6396, 0.604], ["O", 0.2618, 0.3101, 0.6311], ["O", 0.9173, 0.4102, 0.3334], ["O", 0.3556, 0.0657, 0.3004], ["Ta", 0.9979, 0.0823, 0.7915], ["O", 0.802, 0.1887, 0.098], ["B", 0.303, 0.1656, 0.3372], ["O", 0.6256, 0.1265, 0.8395], ["O", 0.6349, 0.9033, 0.975], ["B", 0.127, 0.966, 0.5192], ["O", 0.0776, 0.5316, 0.9619], ["O", 0.285, 0.548, 0.9336], ["O", 0.911, 0.6778, 0.1477], ["Ta", 0.8708, 0.5462, 0.2248], ["Ta", 0.6303, 0.9207, 0.5586], ["B", 0.6335, 0.0629, 0.7392], ["B", 0.7304, 0.8371, 0.9897], ["O", 0.0503, 0.8818, 0.0475], ["O", 0.0249, 0.2947, 0.9741], ["O", 0.2074, 0.8921, 0.7749], ["Ta", 0.1823, 0.6566, 0.2618], ["O", 0.7731, 0.9937, 0.4895], ["B", 0.9823, 0.4483, 0.6744], ["Ta", 0.1425, 0.2313, 0.5422], ["O", 0.7875, 0.3411, 0.9051], ["O", 0.8192, 0.8703, 0.0634], ["O", 0.684, 0.7731, 0.5049], ["O", 0.4345, 0.8987, 0.8274], ["O", 0.0972, 0.0362, 0.9034], ["O", 0.1718, 0.7166, 0.9355], ["O", 0.0303, 0.3938, 0.5792], ["O", 0.5884, 0.2676, 0.0385], ["Ta", 0.4439, 0.5437, 0.9156], ["B", 0.4822, 0.3108, 0.0078], ["O", 0.1853, 0.5644, 0.6649], ["O", 0.2061, 0.5333, 0.3786], ["O", 0.7184, 0.3611, 0.2407], ["O", 0.2829, 0.2471, 0.2558], ["O", 0.3777, 0.0754, 0.6815], ["O", 0.9528, 0.9771, 0.2599], ["O", 0.5378, 0.7174, 0.3116], ["B", 0.2945, 0.267, 0.1425], ["Ta", 0.9493, 0.4379, 0.931], ["O", 0.8858, 0.4267, 0.1082], ["O", 0.6414, 0.5597, 0.9836], ["O", 0.1056, 0.3108, 0.4078], ["O", 0.5422, 0.1877, 0.2634], ["O", 0.4603, 0.2567, 0.6169], ["O", 0.9411, 0.7508, 0.6428], ["O", 0.7316, 0.733, 0.9268], ["Ta", 0.1724, 0.8761, 0.9334], ["O", 0.9335, 0.5551, 0.6759], ["O", 0.9656, 0.9471, 0.7012], ["B", 0.4365, 0.6719, 0.3519], ["O", 0.8394, 0.562, 0.9222], ["Ta", 0.7382, 0.2042, 0.9465], ["O", 0.3191, 0.7356, 0.6472], ["O", 0.8574, 0.1761, 0.3418], ["O", 0.0447, 0.8767, 0.5233], ["O", 0.2065, 0.2671, 0.0633], ["O", 0.8581, 0.1224, 0.8636], ["Ta", 0.5607, 0.3403, 0.2237], ["B", 0.4422, 0.4743, 0.4433], ["Ta", 0.3396, 0.9063, 0.6763], ["B", 0.4624, 0.1451, 0.6467], ["O", 0.0333, 0.562, 0.2727], ["B", 0.7431, 0.6199, 0.9421], ["O", 0.307, 0.9153, 0.0114], ["O", 0.0661, 0.1826, 0.6921], ["O", 0.6918, 0.9642, 0.7148], ["O", 0.4648, 0.565, 0.7714], ["O", 0.4859, 0.9286, 0.1442], ["O", 0.4423, 0.5904, 0.4335], ["B", 0.627, 0.5522, 0.1027], ["O", 0.7932, 0.8312, 0.2992], ["Ta", 0.5121, 0.0251, 0.2737], ["O", 0.0893, 0.7848, 0.2584], ["O", 0.407, 0.2964, 0.1062]]}, "run_times": ["r²SCAN and HSE06 on the channel's crystal in our DFT code (4 atoms): 11 s on 16 vCPUs (Intel Xeon).", "melt, quench and vibrations of the glass with PET-MAD, 6 runs (108 atoms): 2,777 to 2,928 s each on 4 vCPUs (AMD EPYC).", "r²SCAN relaxation of the glass in our DFT code, 6 runs (108 atoms): 196 to 463 s each on 16 vCPUs (AMD EPYC).", "levels of the glass in our DFT code, once with HSE06 and twice with dielectric-dependent PBE0, 6 runs (108 atoms): 207 to 938 s each on 16 vCPUs (AMD EPYC).", "melt and quench of the insulator on the channel with PET-MAD, 10 runs (291 atoms): 809 to 2,109 s each on 16 vCPUs (AMD EPYC, Intel Xeon).", "r²SCAN relaxation of the stack in our DFT code, 10 runs (381 atoms): 459 to 954 s each on 16 vCPUs (AMD EPYC, Intel Xeon)."]}